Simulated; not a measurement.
{"formula": "LiB3O5", "space_group": "Pna2_1", "property": "an insulator's quasiparticle gap, as photoemission measures it", "method": {"name": "G₀W₀, starting from the crystal as relaxed in r²SCAN", "program": "dft", "settings": {"start": "HSE06"}, "as_run": ["G₀W₀ from HSE06, by the DFT code, on the structure that r²SCAN relaxed in the DFT code, with the screening's full dependence on frequency and without spin–orbit coupling or phonons."], "by_quantity": ["band gap, least direct gap: G₀W₀ from HSE06"], "in_general": "One step of many-body perturbation theory corrects a starting functional's band edges for screened exchange and correlation. Excitons, phonons and spin–orbit coupling, which usually lower absorption edges, are left out. Started from r²SCAN it averaged 0.1 eV above 24 simple solids' measured gaps, and started from HSE06 0.3, scattering by 0.2. From r²SCAN, shallow filled d levels left gaps too narrow, by 1.4 eV in CuCl and 0.5 in ZnO, probably partly because our basis is incomplete. The DFT code calculates the quasiparticle levels. Our own scripts extrapolate them in plane waves and k-points, interpolate the corrections onto the crystal's denser bands, and for heavy atoms may estimate spin–orbit coupling from its effect in r²SCAN."}, "notes": ["G₀W₀ from HSE06, by the DFT code, on the structure that r²SCAN relaxed in the DFT code, with the screening's full dependence on frequency and without spin–orbit coupling or phonons."], "values": {"band_gap_by_G₀W₀_from_HSE06_in_eV": 10.46, "least_direct_gap_by_G₀W₀_from_HSE06_in_eV": 10.46, "excess_of_the_least_direct_gap_over_the_band_gap_by_G₀W₀_from_HSE06_in_eV": 0}, "structure": {"cell": {"a": 8.384, "b": 7.346, "c": 5.188}, "sites": [["Li", "4a", 0.0826, 0.0684, 0], ["B", "4a", 0.0093, 0.6647, 0.1367], ["B", "4a", 0.1576, 0.7486, 0.7589], ["B", "4a", 0.1949, 0.4422, 0.9405], ["O", "4a", 0.0589, 0.7986, 0.9628], ["O", "4a", 0.0853, 0.5032, 0.141], ["O", "4a", 0.1164, 0.2941, 0.7932], ["O", "4a", 0.1601, 0.8733, 0.5635], ["O", "4a", 0.2405, 0.5901, 0.7595]], "relaxed_in": "r²SCAN", "starting_structure": "a measured one from the Crystallography Open Database"}, "notes_on_the_results": {"notes": ["Band gap by G₀W₀: 10.46 eV, direct, at Γ. Other k-points, in another valley or along a flat band, lie so near an edge in energy that whether the gap is direct is too close to tell. Taken at face value, the valence band is 0.01 eV lower at a point near k = (0, 0.33, 0) than at Γ. Here k is in the reciprocal axes of the conventional cell.", "In HSE06, G₀W₀'s two edge states lie 8.35 eV apart. With bare exact exchange in place of HSE06's exchange and correlation they would lie 17.1 eV apart, so screening takes back 6.6 eV. The quasiparticles' weights Z are 0.83 at the top and 0.88 at the bottom.", "Convergence: 24 k-points, with the screening and the empty bands cut off at 100 eV, give an unconverged 9.79 eV. Extrapolating the mesh, from 12 and 24 points, changes that by 0.00 eV. Extrapolating the basis, by runs with harder PAW files and cutoffs of up to 260 eV on a coarser mesh, from r²SCAN, and by a remainder that is fitted to higher cutoffs in small cells, changes it by +0.67 eV. The numerical error is about ±0.10 eV, mostly from the basis."], "on_the_method": {"caveats": ["The numerical error is about ±0.10 eV, mostly from the basis."], "uncertainty_of_the_calculation": {"band gap": "0.1 eV"}}}, "run_times": {"this_calculation": ["G₀W₀@HSE06 quasiparticle energies with their ground state, 2 runs (36 atoms, 810 bands, 100 eV screening cutoff): 9.3 min (12 k-points) and 15 min (24 k-points) on 16 vCPUs (AMD EPYC).", "G₀W₀@r²SCAN quasiparticle energies with their ground state, 3 runs (36 atoms, 2 k-points): from 2.3 min (810 bands, 100 eV screening cutoff) to 18 min (1,622 bands, 165 eV screening cutoff) on 4 vCPUs (Intel Xeon), summing to 24 min.", "G₀W₀@r²SCAN quasiparticle energies with their ground state (36 atoms, 2 k-points, 3,126 bands, 260 eV screening cutoff): 17 min on 16 vCPUs (Intel Xeon).", "r²SCAN single point with band energies (36 atoms, 45 k-points, bands at 10 k-points): 13 s on 16 vCPUs (Intel Xeon).", "Together these used 13 vCPU-hours."]}}